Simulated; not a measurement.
{"formula": "Na2CrZr2Se6", "space_group": "C2/m", "property": "refractive index and optical absorption", "method": {"name": "r²SCAN by independent particles, moved to HSE06's gap, without excitons, local fields, phonons or spin–orbit coupling", "program": "dft", "known_error": "Our tests don't cover a spectrum that fails its checks."}, "notes": ["Optical spectrum by independent particles, in the DFT code with r²SCAN, without excitons, local fields, phonons or spin–orbit coupling. Every transition is moved up by 0.76 eV, which makes the least direct gap 0.87 eV, as in HSE06. That is also its band gap.", "HSE06 can open a false gap in a magnetic chalcogenide, pnictide or intermetallic compound of V, Cr, Fe, Co or Ni that is really a metal, or make a real gap far too wide: in one of our tests three times the measured one.", "The remaining notes are on the crystal's structure and ground state.", "r²SCAN can choose the wrong magnetic order, or give one to a crystal that really has none."], "caution": "Some of these results are doubtful; see the notes after them.", "values": {"refractive_index_at_589_nm": null, "onset_of_direct_absorption_at_1_per_μm_eV": null}, "structure": {"cell": {"a": 6.637, "b": 11.562, "c": 7.352, "beta": 107.33}, "sites": [["Na", "4g", 0, 0.1645, 0], ["Cr", "2c", 0, 0, 0.5], ["Zr", "4h", 0, 0.3289, 0.5], ["Se", "4i", 0.2532, 0, 0.2906], ["Se", "8j", 0.245, 0.165, 0.7211]], "relaxed_in": "r²SCAN", "starting_structure": "a calculated one from the Alexandria database"}, "ground_state": {"method": "r²SCAN", "program": "dft", "energy_above_hull_meV_per_atom": 16, "magnetic_order": "antiferromagnetic"}, "notes_on_the_results": {"notes": ["The unshifted direct gap is under 0.15 eV. The dipoles grow as one over that gap, and a shift doesn't shrink them, so the absorption near the edge can be far too high. So none of the figures in these notes is given as a value.", "The transition across r²SCAN's least direct gap is forbidden or nearly so: its Kane energy 2|p|²/m is under 0.01 eV. The first one at that point whose mean Kane energy is 1 eV or more lies 1.76 eV higher.", "Averaged over polarisations, absorption reaches 1 per μm (10⁴ cm⁻¹) at 1.04 eV, which is 0.16 eV above the band gap of 0.87 eV, and 10 per μm at 1.10 eV. At 589 nm (2.10 eV) it is 0.51 per μm.", "The polarisations' onsets lie close together: their spread, from where one reaches 1 per μm to where all do, is 0.05 eV.", "Up to 8 eV, the mean ε₂, smoothed by 0.1 eV, has peaks of 13 at 1.3 eV, 8.7 at 3.5 eV and 8.4 at 6.1 eV.", "With the ions held, the mean permittivity is 9.92 in the static limit, for a long-wave index of 3.15 and a birefringence of 1.264. At 589 nm the mean refractive index is 2.68 (2.46 along a, 2.60 perpendicular to the ab plane and 2.94 along b), with a birefringence of 0.480. That photon's energy lies above the direct gap, so the index there is the real part of a complex one, and can change fast with the wavelength. The mean index rises by 0.9533 from 656 to 486 nm, for an Abbe number of 1.8, which doesn't count, since the crystal absorbs at or near those wavelengths.", "Sunlight (AM1.5G) offers 52.1 mA/cm² above the band gap of 0.87 eV, of which a film 500 nm thick on a mirror, with no reflection at its front, absorbs 42.9. With only the radiative loss of a perfect absorber with that gap, the film's efficiency would be 23.1%.", "The shift exceeds the gap that it corrects, so the strength of the absorption near the edge is uncertain. In a magnet one shift for all transitions is crude, and those within an ion's own shell, which colour many such crystals, are missing.", "The remaining notes are on the crystal's structure and ground state.", "Calculated moments can open a gap as narrow as this crystal's in one that is really a metal, as r²SCAN's do in TaSe₂, though a real gap may also be wider."]}, "run_times": {"this_property": ["HSE06 single point with band energies, 3 runs (22 atoms, 18 k-points, spin-polarised): from 34 s (bands at 5 k-points) to 74 s (bands at 8 k-points) on 32 vCPUs, summing to 2.5 min.", "PBEsol+U single point, 2 runs (22 atoms, 9 k-points, spin-polarised): 8 s each on 4 vCPUs (AMD EPYC).", "PBEsol+U search for the lowest filling of the orbitals (22 atoms, 9 k-points, spin-polarised, light settings): 81 s on 4 vCPUs (AMD EPYC).", "r²SCAN single point with independent-particle optics (22 atoms, 180 k-points, 45-point k-mesh for the optics, 281 bands, k·p interpolation between the k-points, spin-polarised): 84 s on 16 vCPUs (AMD EPYC).", "r²SCAN single point with independent-particle optics (22 atoms, 180 k-points, 1 k-point for the optics, 58 empty bands, spin-polarised): 2.9 min on 16 vCPUs (Intel Xeon).", "Together these used 2.6 vCPU-hours."]}}